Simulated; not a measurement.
{"formula": "Cs2SrV4O12", "space_group": "P4/mmm", "property": "phonon spectrum", "method": {"name": "harmonic phonons by finite displacements in r²SCAN", "program": "The DFT code for the forces and phonopy 4.13 for the interpolation, with our own scripts for the force constants and sums", "known_error": "In our tests of r²SCAN on insulators without moments, the highest optical frequency at Γ, without any longitudinal shift, was typically 1.3% from the measured one (91 crystals) and the entropy at 298 K 1.2% (62), with nine in ten within about 6 and 4%, but one soft polar mode was 30% too low."}, "notes": ["The force constants are from frozen waves at 6 distinct wavevectors, on a superlattice that is at least 11 Å across.", "The LO–TO splitting is from Born charges and ε∞ found by perturbation theory with r²SCAN.", "The optical frequencies at Γ are without the shift of the longitudinal modes.", "The sums over the modes are given whether or not the crystal survives to each temperature, and leave out anharmonicity and thermal expansion.", "An instability between the calculated wavevectors could be missed, as could a weak one to a uniform strain.", "The Debye temperature is that of a Debye spectrum with the same mean frequency, and can lie far from the usual one, which rests on the sound waves.", "The dispersion's lines are in the reciprocal axes of the conventional cell, and run from Γ up to the wave that doubles the primitive cell. A point with * is interpolated, which is least sure for the lowest branches, and can make a real mode imaginary. At ζ = 0 the longitudinal modes have their shift for that direction.", "The remaining notes are on the crystal's structure and ground state.", "In a chromate or an alkali metal's vanadate, the gap in r²SCAN can be too wide, as four were by 15 to 23% in our tests."], "caution": "Some of these results are doubtful; see the notes after them.", "structure": {"cell": {"a": 7.922, "c": 5.612}, "sites": [["Cs", "2e", 0, 0.5, 0.5], ["Sr", "1b", 0, 0, 0.5], ["V", "4j", 0.2773, 0.2773, 0], ["O", "4n", 0.2371, 0.5, 0], ["O", "8r", 0.1938, 0.1938, 0.2402]], "relaxed_in": "r²SCAN", "starting_structure": "a measured one from the Crystallography Open Database"}, "values": {"has_imaginary_modes": null, "highest_frequency_cm-1": 1036, "optical_frequencies_at_gamma_cm-1": [31, 57, 57, 61, 62, 62, 69, 69, 83, 83, 84, 111, 116, 116, 120, 124, 125, 141, 141, 208, 211, 211, 232, 232, 244, 250, 250, 258, 282, 312, 325, 332, 340, 340, 356, 366, 366, 366, 443, 488, 488, 574, 705, 846, 846, 866, 901, 923, 923, 938, 963, 976, 976, 1003], "highest_longitudinal_frequency_at_gamma_cm-1": 1025, "frequencies_at_zone_boundary_cm-1": {"M": [25, 41, 41, 41, 57, 64, 64, 64, 69, 69, 74, 76, 80, 87, 87, 89, 89, 110, 125, 132, 132, 158, 195, 219, 219, 251, 251, 255, 255, 255, 261, 267, 311, 322, 333, 333, 347, 347, 378, 378, 380, 428, 500, 500, 545, 706, 874, 874, 903, 922, 922, 939, 958, 979, 979, 980, 991], "X": [27, 34, 42, 47, 48, 55, 68, 69, 69, 71, 71, 73, 79, 84, 92, 110, 113, 114, 117, 125, 134, 156, 192, 224, 228, 232, 235, 246, 260, 263, 265, 277, 318, 326, 329, 330, 341, 354, 363, 373, 382, 434, 481, 507, 567, 706, 823, 893, 901, 923, 923, 938, 961, 963, 975, 991, 994], "R": [37, 49, 60, 61, 61, 65, 66, 70, 71, 77, 84, 88, 111, 122, 122, 124, 128, 133, 138, 138, 147, 159, 187, 216, 227, 232, 232, 234, 253, 262, 266, 274, 322, 326, 327, 335, 346, 354, 356, 361, 366, 423, 479, 495, 557, 705, 800, 855, 864, 938, 953, 961, 966, 971, 975, 987, 1020], "A": [38, 47, 47, 58, 58, 60, 60, 72, 73, 79, 82, 99, 99, 99, 117, 123, 138, 138, 141, 141, 151, 154, 191, 206, 206, 240, 240, 249, 258, 264, 264, 286, 313, 317, 342, 342, 345, 356, 360, 361, 361, 416, 489, 489, 544, 706, 826, 826, 897, 939, 962, 964, 964, 975, 975, 983, 1008], "Z": [50, 50, 56, 62, 65, 65, 68, 71, 71, 81, 97, 97, 111, 112, 124, 128, 128, 134, 136, 146, 146, 161, 209, 209, 216, 238, 238, 239, 248, 248, 252, 269, 310, 328, 343, 343, 343, 345, 349, 349, 375, 437, 486, 486, 566, 705, 821, 821, 837, 938, 953, 953, 960, 973, 973, 989, 1036]}, "dispersion_cm-1": {"(ζ, 0, 0)": {"ζ = 0": [0, 0, 0, 31, 57, 58, 61, 62, 62, 69, 69, 83, 84, 87, 111, 116, 116, 120, 124, 125, 141, 167, 208, 211, 218, 232, 232, 244, 250, 251, 258, 282, 312, 325, 332, 340, 340, 356, 366, 366, 372, 443, 488, 499, 574, 705, 846, 866, 901, 923, 923, 938, 960, 963, 976, 982, 1003], "ζ = 1/4*": [25, 26, 30, 47, 49, 55, 60, 62, 66, 75, 75, 77, 89, 93, 94, 102, 112, 114, 117, 125, 149, 156, 203, 217, 224, 230, 242, 246, 249, 252, 261, 280, 321, 322, 329, 336, 341, 355, 364, 370, 377, 439, 485, 503, 571, 706, 832, 882, 901, 923, 923, 938, 960, 963, 976, 985, 1000], "ζ = 1/2": [27, 34, 42, 47, 48, 55, 68, 69, 69, 71, 71, 73, 79, 84, 92, 110, 113, 114, 117, 125, 134, 156, 192, 224, 228, 232, 235, 246, 260, 263, 265, 277, 318, 326, 329, 330, 341, 354, 363, 373, 382, 434, 481, 507, 567, 706, 823, 893, 901, 923, 923, 938, 961, 963, 975, 991, 994]}, "(ζ, ζ, 0)": {"ζ = 0": [0, 0, 0, 31, 57, 58, 61, 62, 62, 69, 69, 83, 84, 87, 111, 116, 116, 120, 124, 125, 141, 167, 208, 211, 218, 232, 232, 244, 250, 251, 258, 282, 312, 325, 332, 340, 340, 356, 366, 366, 372, 443, 488, 499, 574, 705, 846, 866, 901, 923, 923, 938, 960, 963, 976, 982, 1003], "ζ = 1/4*": [28, 35, 44, 45, 50, 53, 54, 67, 68, 73, 77, 81, 90, 96, 98, 101, 104, 104, 110, 115, 138, 162, 204, 219, 230, 235, 243, 247, 251, 256, 257, 276, 319, 327, 331, 336, 337, 353, 371, 372, 377, 435, 493, 499, 559, 706, 859, 866, 901, 923, 923, 938, 959, 969, 977, 984, 997], "ζ = 1/2": [25, 41, 41, 41, 57, 64, 64, 64, 69, 69, 74, 76, 80, 87, 87, 89, 89, 110, 125, 132, 132, 158, 195, 219, 219, 251, 251, 255, 255, 255, 261, 267, 311, 322, 333, 333, 347, 347, 378, 378, 380, 428, 500, 500, 545, 706, 874, 874, 903, 922, 922, 939, 958, 979, 979, 980, 991]}, "(0, 0, ζ)": {"ζ = 0": [0, 0, 0, 31, 57, 57, 61, 62, 62, 69, 69, 83, 83, 84, 116, 116, 119, 120, 124, 141, 141, 168, 208, 211, 211, 232, 232, 244, 250, 250, 258, 282, 312, 325, 332, 340, 340, 357, 366, 366, 366, 443, 488, 488, 574, 705, 846, 846, 866, 901, 923, 923, 963, 976, 976, 1003, 1025], "ζ = 1/4*": [33, 33, 56, 56, 60, 61, 63, 74, 74, 79, 83, 88, 98, 98, 116, 119, 119, 130, 133, 138, 138, 163, 210, 210, 212, 235, 235, 248, 248, 249, 249, 275, 311, 330, 335, 341, 341, 356, 358, 358, 366, 440, 487, 487, 570, 705, 832, 832, 849, 921, 939, 939, 962, 974, 974, 994, 1032], "ζ = 1/2": [50, 50, 56, 62, 65, 65, 68, 71, 71, 81, 97, 97, 111, 112, 124, 128, 128, 134, 136, 146, 146, 161, 209, 209, 216, 238, 238, 239, 248, 248, 252, 269, 310, 328, 343, 343, 343, 345, 349, 349, 375, 437, 486, 486, 566, 705, 821, 821, 837, 938, 953, 953, 960, 973, 973, 989, 1036]}}, "density_of_states": {"bin_width_cm-1": 100, "percent_of_modes": [24, 15, 16, 16, 5, 2, 0, 2, 5, 13, 1]}, "mean_frequency_cm-1": 359, "mean_frequency_by_element_cm-1": {"Cs": 63, "Sr": 123, "V": 415, "O": 409}, "debye_temperature_of_the_mean_frequency_K": 688, "widest_gap_cm-1": 131, "branch_groups": [{"branches": 22, "range_cm-1": [0, 168], "kinetic_energy_percent": {"O": 43, "Cs": 27, "V": 17, "Sr": 13}}, {"branches": 10, "range_cm-1": [187, 286], "kinetic_energy_percent": {"O": 81, "V": 18}}, {"branches": 9, "range_cm-1": [310, 382], "kinetic_energy_percent": {"O": 86, "V": 14}}, {"branches": 1, "range_cm-1": [416, 443], "kinetic_energy_percent": {"O": 55, "V": 45}}, {"branches": 2, "range_cm-1": [479, 507], "kinetic_energy_percent": {"V": 65, "O": 35}}, {"branches": 1, "range_cm-1": [544, 574], "kinetic_energy_percent": {"V": 76, "O": 24}}, {"branches": 1, "range_cm-1": [705, 706], "kinetic_energy_percent": {"O": 82, "V": 18}}, {"branches": 11, "range_cm-1": [800, 1036], "kinetic_energy_percent": {"O": 77, "V": 23}}], "zero_point_energy_meV_per_atom": 66.7, "vibrational_free_energy_meV_per_atom": {"50 K": 66, "100 K": 63, "200 K": 48, "298 K": 25, "600 K": -81, "1000 K": -276}, "vibrational_entropy_J_per_K_mol_atoms": {"50 K": 3.7, "100 K": 9.5, "200 K": 18.8, "298 K": 25.8, "600 K": 40.5, "1000 K": 52.5}, "isochoric_heat_capacity_J_per_K_mol_atoms": {"50 K": 6.0, "100 K": 10.9, "200 K": 16.1, "298 K": 18.9, "600 K": 22.7, "1000 K": 24.0}, "isochoric_specific_heat_at_298_K_J_per_g_K": 0.48, "mean_on_site_force_constant_N_per_m": {"Cs": 35, "Sr": 88, "V": 801, "O": 254}, "rms_displacement_along_one_axis_at_298_K_Å": null, "rms_displacement_along_one_axis_at_0_K_Å": null, "rms_displacement_by_axis_at_298_K_Å": null}, "ground_state": {"method": "r²SCAN", "program": "dft", "energy_above_hull_meV_per_atom": 0, "magnetic_order": "none"}, "notes_on_the_results": {"notes": ["The zone's boundary is listed only where a wave doubles the cell. The softest mode there has 91% of its kinetic energy on O. O moves furthest.", "A mode at Γ or on the zone's boundary is too soft, beside the calculation's noise, to be sure of its frequency or that it's real, so the displacements are unsettled and may be far off, and the sums at 50 to 200 K are less sure than the rest."]}, "run_times": {"this_property": ["r²SCAN single point (19 atoms, 64 k-points): 21 s on 4 vCPUs (AMD EPYC).", "r²SCAN single point, 46 runs: from 11 s (19 atoms, 64 k-points) to 39 s (38 atoms, 32 k-points) on 16 vCPUs (AMD EPYC), summing to 18 min.", "r²SCAN DFPT permittivity and Born charges with their ground state (19 atoms, 24 k-points, further k-points of its own for the field's response): 10 s on 16 vCPUs (AMD EPYC).", "phonopy, phonon spectrum and thermal properties from given force constants (19 atoms): 3 s on 4 vCPUs (AMD EPYC).", "phonopy, phonon density of states from given force constants (19 atoms): 2 s on 4 vCPUs (AMD EPYC).", "phonopy, phonon dispersion from given force constants (19 atoms): 2 s on 4 vCPUs (AMD EPYC).", "Together these used 5.0 vCPU-hours."]}}